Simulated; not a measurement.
{"title": "H* + H* → H₂(g), at two neighbouring top atoms (Ga–H and Ga–H) on H-covered GaN(0001)", "sort": "recombinative desorption", "process": "epitaxy on GaN from the vapour, or its doping, pretreatment or contamination", "equation": "H* + H* → H₂(g)", "surface": "H-covered GaN(0001): the face that ends in Ga. Three top atoms in four bear H. The site is two neighbouring top atoms (Ga and Ga), which each bear H. In the equation, * marks a group on the surface.", "series": [{"series": "recombinative desorption, as the reaction changes (crystal: GaN; face: (0001); cover of the other sites: H; site: two neighbouring top atoms)", "what_changes": "the reaction", "here": "H* + H* → H₂(g), at two neighbouring top atoms (Ga–H and Ga–H), with one top atom in four uncovered"}, {"series": "recombinative desorption, as the crystal changes (reaction: H* + H* → H₂(g); face: (0001); cover of the other sites: H; site: two neighbouring top atoms)", "what_changes": "the crystal", "here": "GaN, at two neighbouring top atoms (Ga–H and Ga–H), with one top atom in four uncovered"}, {"series": "recombinative desorption, as the face changes (reaction: H* + H* → H₂(g); crystal: GaN; cover of the other sites: H)", "what_changes": "the face", "here": "(0001), at two neighbouring top atoms (Ga–H and Ga–H), with one top atom in four uncovered"}, {"series": "recombinative desorption, as the site's atoms change (reaction: H* + H* → H₂(g); crystal: GaN; face: (0001); cover of the other sites: H; site: two neighbouring top atoms)", "what_changes": "the site's atoms", "here": "at two neighbouring top atoms (Ga–H and Ga–H), with one top atom in four uncovered"}, {"series": "recombinative desorption, as the strain changes (reaction: H* + H* → H₂(g); crystal: GaN; face: (0001); cover of the other sites: H; at two neighbouring top atoms (Ga–H and Ga–H), with one top atom in four uncovered)", "what_changes": "the strain", "here": "none"}, {"series": "recombinative desorption, as a guest atom changes (reaction: H* + H* → H₂(g); crystal: GaN; face: (0001); cover of the other sites: H; at two neighbouring top atoms (Ga–H and Ga–H), with one top atom in four uncovered)", "what_changes": "a guest atom", "here": "none"}], "method": {"slab": "The slab has 8 atomic layers, and was built at the bulk's r²SCAN+rVV10 lattice constants. Its lowest two layers are held, as is the underside's ending of H on three dangling bonds in four and BF₃ on the fourth. The top's reconstruction and cover were chosen, and weren't tested against others. For this record DFT relaxed all but the 45 held atoms of the slab's 126 (Ga₄₈B₃N₄₈H₁₈F₉), in a periodic cell of 11.01 by 11.01 Å at 120° (1.05 nm²) that is 25 Å high.", "dft": "Plane-wave PAW DFT in our DFT code, with a cutoff of 570 eV (around which the plane waves fade out), a 2×2 mesh of k-points shifted from Γ by 0.5 and 0.5 of a step, Gaussian smearing of 0.02 eV and a dipole correction. Each gas is one molecule in a box, at the same cutoff. Structures were converged on r²SCAN+rVV10's own forces, to 0.03 eV/Å unless a doubt says otherwise, by our optimiser, in which a learned potential only chooses the next point. Each energy is then a single point with a search for lower electronic states, magnetic ones included. The values in HSE06-D3(BJ), rev-vdW-DF2 and RPBE are such single points on r²SCAN+rVV10's structures, and not those methods' own minima or saddles. RPBE has no dispersion term, so can put a state that dispersion binds, as it does a large adsorbed molecule, far too high.", "search": "Paths were searched with the potential PET-MAD (PET-MAD-S 1.6, learned from r²SCAN without spin), with D3(BJ) added. From 1 choice of reacting atoms it relaxed 95 poses with the bonds half made, tried to climb from 1 of them to saddles, and drove the bonds from 10 other starts, and found 11 paths, repeats included. One of the lowest paths was then tried in DFT. Each saddle has a negative curvature in DFT, and was followed down on both sides. A lower path, or another reaction altogether, may exist.", "zero_point_terms": "They are harmonic, from the vibrations of 9 atoms at and around the reacting bonds, with all the others held. Each is for r²SCAN+rVV10's own states, and needn't suit a method whose value is between others."}, "known_errors": ["This sort of step missed our check against measurements. Against 6 measured barriers to the desorption of H₂ from Si, Ge and diamond, and of HCl and HBr from Ge, with zero-point terms added and the lowest of our mechanisms for each, r²SCAN+rVV10 was off by 0.33 eV on average (15% of their mean size), and too high in 4. On the same structures the error was 0.34 eV (15%) in HSE06-D3(BJ), 0.43 eV (19%) in rev-vdW-DF2, 0.49 eV (21%) in RPBE. Of 8 differences over 0.3 eV between those cases, r²SCAN+rVV10 had the right sign in 8, and was off by 0.63 eV (39%) on average. Most of the references rest on desorption peaks with an assumed prefactor, and are uncertain by about 15%. The largest misses, on diamond, are each for one mechanism. ", "In 94 random steps of this kind, a second search with two to four times the tries found a path more than 0.1 eV lower, or one with no barrier, in 6, where barriers averaged 1.0 eV. Six slower ones hadn't ended, and neither search can find a mechanism that wasn't among its routes.", "On our structures, mostly of non-metals, VASP's single points repeated 133 of r²SCAN+rVV10's barriers to 0.008 eV on average (1% of their mean size), and 159 reaction energies to 0.012 eV (1%). A finer k-mesh moved such values by under 0.01 eV on average (under 1%), and by 0.17 eV at most.", "Energies are electronic ones, extrapolated to no smearing, with no zero-point, thermal or entropy terms and no spin–orbit coupling. They hold for this slab and coverage, and the slab's size wasn't varied for this case."], "reacting_bonds": {"site_and_mechanism": "the two groups join and leave", "bonds_to_form": ["H125–H126"], "bonds_to_break": ["Ga6–H125", "Ga3–H126"]}, "outcome": "One saddle was found on the path.", "values": [{"quantity": "barrier", "definition": "The energy of the saddle less that of the surface before the step.", "eV": {"r²SCAN+rVV10": 2.55, "HSE06-D3(BJ)": 2.68, "rev-vdW-DF2": 2.41, "RPBE": 2.34}, "agreement": "The slab's 3 methods with dispersion span 0.27 eV, or 11% of r²SCAN+rVV10's value.", "zero_point_term_to_add_eV": {"r²SCAN+rVV10": -0.08}}, {"quantity": "reverse barrier", "definition": "The energy of the saddle less that of the path's end.", "eV": {"r²SCAN+rVV10": 0.36, "HSE06-D3(BJ)": 0.35, "rev-vdW-DF2": 0.32, "RPBE": 0.3}, "agreement": "The slab's 3 methods with dispersion span 0.04 eV, or 11% of r²SCAN+rVV10's value.", "zero_point_term_to_add_eV": {"r²SCAN+rVV10": -0.02}}, {"quantity": "reaction energy", "definition": "The energy of the products apart less that of the surface before the step. It's negative where the step releases energy. The surface after is the lowest of 2 relaxed forms.", "eV": {"r²SCAN+rVV10": 2.41, "HSE06-D3(BJ)": 2.57, "rev-vdW-DF2": 2.22, "RPBE": 1.98}, "agreement": "The slab's 3 methods with dispersion agree on the sign, and span 0.35 eV, or 15% of r²SCAN+rVV10's value. RPBE, without dispersion, has the same sign as r²SCAN+rVV10.", "zero_point_term_to_add_eV": {"r²SCAN+rVV10": -0.14}}, {"quantity": "reaction energy before anything leaves", "definition": "The energy of the path's end less that of the surface before the step.", "eV": {"r²SCAN+rVV10": 2.19, "HSE06-D3(BJ)": 2.33, "rev-vdW-DF2": 2.08, "RPBE": 2.04}, "agreement": "The slab's 3 methods with dispersion agree on the sign, and span 0.25 eV, or 11% of r²SCAN+rVV10's value. RPBE, without dispersion, has the same sign as r²SCAN+rVV10.", "zero_point_term_to_add_eV": {"r²SCAN+rVV10": -0.07}}, {"quantity": "desorption energy of what leaves", "definition": "The energy of the products apart less that of the path's end. It includes the surface's relaxation afterwards, and no barrier to it was searched for.", "eV": {"r²SCAN+rVV10": 0.22, "HSE06-D3(BJ)": 0.24, "rev-vdW-DF2": 0.13, "RPBE": -0.06}, "agreement": "The slab's 3 methods with dispersion agree on the sign, and span 0.11 eV, or 50% of r²SCAN+rVV10's value. RPBE, without dispersion, has the opposite sign to r²SCAN+rVV10.", "zero_point_term_to_add_eV": {"r²SCAN+rVV10": -0.08}}], "rate_constants": {"about": "log₁₀ of rates in s⁻¹ over one saddle at one site, by harmonic transition-state theory. Each takes its method's energies, and r²SCAN+rVV10's quantum vibrations of the atoms that the zero-point terms cover, with those under 50 cm⁻¹ raised to that. The spread is that of the methods with dispersion. It isn't the whole error, since tunnelling, other paths, anharmonic motion and the other atoms' entropy are left out. None is given where a barrier is too low for the theory, or from a molecule that the method binds by under 3kT. They haven't been checked against measurements, and aren't rates of growth or etching.", "tables": [{"of": "From the surface before the step over the saddle.", "rates": [{"celsius": 700, "log10_per_second": {"r²SCAN+rVV10": 1.3, "HSE06-D3(BJ)": 0.7, "rev-vdW-DF2": 2.1, "RPBE": 2.4}, "spread_in_decades": 1.4}, {"celsius": 900, "log10_per_second": {"r²SCAN+rVV10": 3.6, "HSE06-D3(BJ)": 3.1, "rev-vdW-DF2": 4.2, "RPBE": 4.5}, "spread_in_decades": 1.1}, {"celsius": 1100, "log10_per_second": {"r²SCAN+rVV10": 5.2, "HSE06-D3(BJ)": 4.8, "rev-vdW-DF2": 5.8, "RPBE": 6.0}, "spread_in_decades": 1.0}]}]}, "states": {"about": "All of these are r²SCAN+rVV10's, unless a key names another method. An atom's number is its place in the cell, and a bonded neighbour is any atom within about 1.3 times the sum of the covalent radii, which at a saddle can be a mere contact. Energies count from the surface before the step, with any arriving gas far away. An imaginary wavenumber is from DFT's curvature along a direction that the optimiser's model gave, so its size is a lower limit. Stiff vibrations are the harmonic ones above 1300 cm⁻¹, of the atoms around the reacting bonds alone. Atoms' moments are Hirshfeld's. A slab's gap and edges are those of the whole thin slab at its k-points, surface states and underside included, so they aren't the material's own. Those points omit Γ, so they can overstate even the slab's gap, and serve only to compare states. Where a molecule has no bound empty level, its LUMO is a state of its box. The dipole is the whole cell's, and is positive where its positive end is on top.", "in_order": [{"state": "the surface before the step", "is": "a minimum", "energy_eV": 0.0, "lengths_Å": {"H125–H126": 3.19, "Ga6–H125": 1.55, "Ga3–H126": 1.55}, "stiff_vibrations_per_cm": [1987, 1995], "bonded_neighbours_Å": {"Ga3": "H126 1.55, N17 1.96, N15 1.98, N13 1.99", "Ga6": "H125 1.55, N17 1.96, N16 1.98, N20 1.98", "H125": "Ga6 1.55", "H126": "Ga3 1.55"}, "bader_charges_e": {"Ga3": 1.49, "Ga6": 1.49, "H125": -0.37, "H126": -0.37}, "gap_eV": {"r²SCAN+rVV10": 3.24, "HSE06-D3(BJ)": 4.14}, "band_edges_from_the_vacuum_eV": {"r²SCAN+rVV10": {"highest_filled": -7.14, "lowest_empty": -3.9}, "HSE06-D3(BJ)": {"highest_filled": -7.67, "lowest_empty": -3.53}}, "dipole_e_Å": 0.63}, {"state": "the path's start", "is": "a minimum", "energy_eV": 0.0, "lengths_Å": {"H125–H126": 3.19, "Ga6–H125": 1.55, "Ga3–H126": 1.55}}, {"state": "the saddle", "is": "a saddle", "energy_eV": 2.55, "lengths_Å": {"H125–H126": 0.78, "Ga6–H125": 2.41, "Ga3–H126": 2.4}, "angles_deg": {"Ga6–H125–H126": 120, "Ga3–H126–H125": 121}, "imaginary_wavenumber_per_cm": 400, "stiff_vibrations_per_cm": [3630], "bonded_neighbours_Å": {"Ga3": "N17 1.98, N15 1.99, N13 2.00", "Ga6": "N17 1.98, N20 1.99, N16 2.00", "H125": "H126 0.78", "H126": "H125 0.78"}, "bader_charges_e": {"Ga3": 1.15, "Ga6": 1.15, "H125": -0.04, "H126": -0.04}, "moments_muB": {"cell": 0.0, "Ga3": 0.48, "Ga6": -0.48}, "gap_eV": {"r²SCAN+rVV10": 1.19, "HSE06-D3(BJ)": 1.71}, "dipole_e_Å": 0.71}, {"state": "the path's end", "is": "a minimum", "energy_eV": 2.19, "lengths_Å": {"H125–H126": 0.76, "Ga6–H125": 3.62, "Ga3–H126": 3.61}, "stiff_vibrations_per_cm": [4209], "bonded_neighbours_Å": {"Ga3": "N17 1.97, N13 1.99, N15 2.01", "Ga6": "N17 1.97, N16 1.99, N20 2.00", "H125": "H126 0.76", "H126": "H125 0.76"}, "bader_charges_e": {"Ga3": 1.12, "Ga6": 1.12, "H125": 0.01, "H126": 0.01}, "moments_muB": {"cell": 0.0, "Ga3": 0.52, "Ga6": -0.52}, "gap_eV": {"r²SCAN+rVV10": 1.39, "HSE06-D3(BJ)": 1.9}, "dipole_e_Å": 0.77}, {"state": "the surface after the step", "is": "a minimum", "bonded_neighbours_Å": {"Ga3": "N17 1.97, N13 1.99, N15 2.01", "Ga6": "N17 1.97, N16 1.99, N20 2.01"}, "bader_charges_e": {"Ga3": 1.12, "Ga6": 1.12}, "moments_muB": {"cell": 0.0, "Ga3": -0.51, "Ga6": 0.51}, "gap_eV": {"r²SCAN+rVV10": 1.36, "HSE06-D3(BJ)": 1.85}, "band_edges_from_the_vacuum_eV": {"r²SCAN+rVV10": {"highest_filled": -5.29, "lowest_empty": -3.93}, "HSE06-D3(BJ)": {"highest_filled": -5.46, "lowest_empty": -3.61}}, "dipole_e_Å": 0.69}, {"state": "the leaving gas", "is": "a molecule of H₂", "lengths_Å": {"H125–H126": 0.74}, "stiff_vibrations_per_cm": [4433], "bonded_neighbours_Å": {"H125": "H126 0.74", "H126": "H125 0.74"}, "bader_charges_e": {"H125": 0.0, "H126": 0.0}, "homo_lumo_gap_eV": {"r²SCAN+rVV10": 10.91, "HSE06-D3(BJ)": 11.49}}]}, "structures": {"about": "Positions in Å of the reacting groups and the atoms that hold them, with the vacuum along +z. The slab is periodic in its plane, so two bonded atoms may be printed a cell apart. The minima and saddles are r²SCAN+rVV10's.", "the path's start": "Ga3 0.93 1.61 16.52; Ga6 3.64 3.18 16.52; N13 1.81 0.00 15.76; N15 -0.90 1.57 15.76; N16 4.60 1.61 15.76; N17 1.83 3.18 15.76; N20 4.60 4.74 15.76; H125 3.67 3.18 18.07; H126 0.91 1.58 18.07", "the saddle": "Ga3 0.89 1.60 16.53; Ga6 3.67 3.20 16.52; N13 1.81 -0.01 15.76; N15 -0.94 1.56 15.75; N16 4.60 1.61 15.77; N17 1.84 3.17 15.79; N20 4.62 4.77 15.75; H125 3.02 1.90 18.45; H126 2.35 1.52 18.44", "the path's end": "Ga3 0.96 1.62 16.52; Ga6 3.62 3.15 16.52; N13 1.82 -0.01 15.76; N15 -0.90 1.56 15.78; N16 4.60 1.59 15.76; N17 1.82 3.21 15.74; N20 4.60 4.74 15.78; H125 4.06 0.07 18.38; H126 3.40 -0.30 18.38"}, "run_times": ["relaxations with the learned potential PET-MAD and D3(BJ) (126 atoms): 36 s on 8 vCPUs (AMD EPYC).", "search for the step's paths with the learned potential PET-MAD and D3(BJ) (126 atoms): 455 s on 16 vCPUs (Intel Xeon).", "r²SCAN+rVV10 relaxation in our DFT code, with the learned potential PET-MAD choosing the steps, 4 runs (124 to 126 atoms): 59 to 289 s each on 16 vCPUs (AMD EPYC).", "r²SCAN+rVV10 single point in our DFT code, with a search for lower electronic states, 8 runs (124 to 126 atoms): 104 to 345 s each on 16 vCPUs (AMD EPYC).", "r²SCAN+rVV10 search for saddles and their ends in our DFT code, with the learned potential PET-MAD choosing the steps (126 atoms): 1,882 s on 16 vCPUs (AMD EPYC).", "r²SCAN+rVV10 relaxation of a molecule in our DFT code, with the learned potential PET-MAD choosing the steps (2 atoms): 17 s on 8 vCPUs (AMD EPYC).", "r²SCAN+rVV10 single point of a molecule in our DFT code, with a search for lower electronic states (2 atoms): 17 s on 8 vCPUs (AMD EPYC).", "rev-vdW-DF2 single point of a molecule in our DFT code, with a search for lower electronic states (2 atoms): 11 s on 8 vCPUs (AMD EPYC).", "RPBE single point of a molecule in our DFT code, with a search for lower electronic states (2 atoms): 6 s on 8 vCPUs (AMD EPYC).", "HSE06-D3(BJ) single point of a molecule in our DFT code, with a search for lower electronic states (2 atoms): 11 s on 8 vCPUs (AMD EPYC).", "rev-vdW-DF2 single point in our DFT code, with a search for lower electronic states (126 atoms): 79 s on 16 vCPUs (AMD EPYC).", "RPBE single point in our DFT code, with a search for lower electronic states (126 atoms): 68 s on 16 vCPUs (AMD EPYC).", "HSE06-D3(BJ) single point in our DFT code, with a search for lower electronic states (126 atoms): 36 s on one H200.", "rev-vdW-DF2 single points on 3 structures in our DFT code, with a search for lower electronic states (126 atoms): 475 s on 16 vCPUs (AMD EPYC).", "RPBE single points on 3 structures in our DFT code, with a search for lower electronic states (126 atoms): 410 s on 16 vCPUs (AMD EPYC).", "HSE06-D3(BJ) single points on 3 structures in our DFT code, with a search for lower electronic states (126 atoms): 69 s on one H200.", "r²SCAN+rVV10 force constants by finite differences in our DFT code, 4 runs (124 to 126 atoms): 606 to 3,148 s each on 16 vCPUs (AMD EPYC).", "r²SCAN+rVV10 force constants by finite differences in our DFT code (2 atoms): 22 s on 8 vCPUs (AMD EPYC)."]}